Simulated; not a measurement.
{"formula": "BaCrO4", "space_group": "P2_1/c", "property": "dielectric response", "method": {"name": "r²SCAN perturbation theory, at 0 K", "program": "dft", "known_error": "In our tests against measurements, in r²SCAN, electronic permittivities under 5, in transition metals' compounds, were typically 10% off (4 crystals), and static ones under 20 were 4% off (85, mostly measured at room temperature)."}, "notes": ["The indices and the reflectance, at normal incidence, hold well below the gap and above the vibrations, and the polarisability is by Clausius and Mossotti's relation. A single permittivity is a mean over directions, and the single index and the reflectance follow from the mean electronic permittivity. The principal indices are listed lowest first, and the birefringence is their spread.", "Tensors have x along a and y in the plane of a and b, and a Born tensor is that of the atom at its site's listed position, with a row for each direction of the field. An element's sites are numbered in the structure's order.", "The listed frequencies are harmonic, at Γ and transverse, with each degenerate set given once. Stability away from Γ wasn't calculated.", "The remaining notes are on the crystal's structure and ground state.", "In a chromate or an alkali metal's vanadate, the gap in r²SCAN can be too wide, as four were by 15 to 23% in our tests."], "structure": {"cell": {"a": 7.006, "b": 7.715, "c": 9.024, "beta": 127.08}, "sites": [["Ba", "4e", 0.1723, 0.1623, 0.2752], ["Cr", "4e", 0.3039, 0.6704, 0.1935], ["O", "4e", 0.1102, 0.669, 0.6216], ["O", "4e", 0.2112, 0.5128, 0.2573], ["O", "4e", 0.3131, 0.6122, 0.0233], ["O", "4e", 0.4251, 0.2298, 0.1353]], "relaxed_in": "r²SCAN", "starting_structure": "a guess, made by putting other elements into another crystal's structure, and relaxing or resizing it with learned potentials"}, "values": {"static_permittivity": 8.9, "electronic_permittivity": 3.33, "ionic_permittivity": 5.57, "refractive_index": 1.82, "principal_refractive_indices": [1.796, 1.797, 1.877], "birefringence": 0.081, "reflectance_below_the_gap": 0.085, "electronic_polarisability_Å3_per_formula_unit": 10.1, "static_permittivity_tensor": [[9.87, 0, 0.76], [0, 8.21, 0], [0.76, 0, 8.61]], "electronic_permittivity_tensor": [[3.52, 0, 0.02], [0, 3.23, 0], [0.02, 0, 3.23]], "born_charges_e": [{"site": "Ba", "mean": 2.98, "tensor": [[3.18, 0.41, 0], [0.02, 2.88, -0.1], [-0.05, -0.29, 2.87]]}, {"site": "Cr", "mean": 3.06, "tensor": [[3.4, -0.11, 0.01], [-0.01, 2.89, 0.06], [0.05, 0.03, 2.88]]}, {"site": "O1", "mean": -1.61, "tensor": [[-1.61, -1.02, -0.37], [-0.95, -2.03, -0.43], [-0.33, -0.36, -1.19]]}, {"site": "O2", "mean": -1.49, "tensor": [[-1.7, -0.86, 0.34], [-0.95, -2.1, 0.4], [0.29, 0.46, -0.68]]}, {"site": "O3", "mean": -1.45, "tensor": [[-1.6, 0.49, 0.95], [0.37, -0.91, -0.58], [0.87, -0.48, -1.83]]}, {"site": "O4", "mean": -1.48, "tensor": [[-1.66, 0.32, -0.93], [0.39, -0.73, 0.6], [-0.83, 0.56, -2.04]]}], "infrared_active_frequencies_cm-1": [61, 84, 86, 96, 103, 110, 118, 133, 133, 141, 158, 169, 174, 187, 193, 344, 349, 364, 383, 388, 396, 398, 409, 435, 447, 878, 884, 913, 919, 925, 932, 947, 955], "permittivity_that_each_adds": [0.05, 0.06, 0.17, 0.8, 0.14, 0.38, 0.95, 0.04, 1.32, 0.55, 0.0, 0.19, 0.13, 0.02, 0.14, 0.0, 0.0, 0.01, 0.0, 0.0, 0.0, 0.0, 0.02, 0.02, 0.0, 0.1, 0.14, 0.09, 0.04, 0.08, 0.0, 0.1, 0.01], "other_optical_frequencies_cm-1": [50, 54, 55, 70, 85, 92, 93, 99, 102, 125, 128, 136, 149, 156, 170, 179, 180, 185, 347, 354, 373, 376, 380, 398, 407, 411, 434, 438, 893, 906, 913, 916, 927, 929, 942, 955], "highest_polar_longitudinal_frequency_cm-1": 1005}, "measured": ["Measured on BaCrO4 (hashemite, Pnma): refractive index 1.96 (at 589 nm, orthorhombic)."], "ground_state": {"method": "r²SCAN", "program": "dft", "energy_above_hull_meV_per_atom": 0, "magnetic_order": "none"}, "notes_on_the_results": {"notes": ["Of the 5.57 that the ions add to the mean permittivity, 1.32 comes from the vibration at 133 cm⁻¹ (kinetic energy 46% Ba, 35% O and 18% Cr), 0.95 from that at 118 cm⁻¹ (54% O, 29% Ba and 17% Cr) and 0.80 from that at 96 cm⁻¹ (67% O, 20% Ba and 13% Cr). The lowest vibration that adds 0.1 or more is at 86 cm⁻¹ (78% Ba and 14% O), and adds 0.17. The polar vibrations' mean frequency, weighted by what each adds and taken over inverse squares, is 125 cm⁻¹.", "The lowest optical vibration's kinetic energy is 46% Ba, 34% O and 20% Cr, and the highest one's 67% O and 33% Cr.", "The structure's symmetry forbids piezoelectricity."]}, "run_times": {"this_property": ["r²SCAN DFPT Γ-point phonons, permittivity and Born charges with their ground state (24 atoms, 24 k-points, further k-points of its own for the field's response): 1.7 min on 16 vCPUs (Intel Xeon)."]}}